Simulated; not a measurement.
{"formula": "Cr4Mn2Ga3N3", "space_group": "C2/c", "property": "orbital make-up of the electronic states", "method": {"name": "r²SCAN, with Löwdin's projections of the states", "program": "our DFT code", "known_error": "In our tests on 61 crystals, our DFT code and VASP agreed within 0.05 eV on a centre and 1 point on a share nine times in ten, but another choice of orbitals often changes a share by 10 to 60% of itself, and typically moves a centre by 0.1 eV, or by 0.3 for an early metal's d and 0.7 for a metal's p."}, "notes": ["Our DFT code projects the states on free atoms' orbitals, made orthogonal by Löwdin's method, and our own script averages over energy, so counts and shares are approximate.", "A shell's centre is the mean energy of the middle 80% of its filled states, over all its element's atoms, and its marks are the means around their 10% and 90% points. Its count includes its share of the bonds, so a formally empty shell has one too.", "What a shell has below the lowest energy that is counted, as in the 2s bands of N, O and F, is left out, so its count can be short.", "Energies are from the Fermi level, and states are counted down to −12 eV, or −17 for Ga 4s. A shell may have gaps between its marks, so its centre is a mean and needn't be a level. Weight in a distant band can pull a mark far out, and the centre too.", "Densities of states are of both spins, and are converged to about 5%, except beside narrow peaks and in dips. Those at the Fermi level are averaged over about 0.1 eV, so beside a steep edge they take in its tail.", "The rest of the states lies in shells that aren't named, such as most elements' outer s, or in no orbital, as between the atoms. Most metals' empty p shells aren't projected on, so their neighbours' counts and shares take in part of that weight.", "The remaining notes are on the crystal's structure and ground state.", "r²SCAN can give a metal moments that are too large, or that the real one lacks, and can choose the wrong order."], "structure": {"cell": {"a": 8.699, "b": 5.063, "c": 13.185, "beta": 102.73}, "sites": [["Cr", "8f", 0.1107, 0.0852, 0.0832], ["Cr", "8f", 0.2233, 0.0828, 0.4166], ["Mn", "8f", 0.049, 0.418, 0.9013], ["Ga", "4e", 0, 0.9454, 0.25], ["Ga", "8f", 0.1812, 0.4023, 0.25], ["N", "4c", 0.25, 0.25, 0], ["N", "8f", 0.0834, 0.2496, 0.5001]], "relaxed_in": "r²SCAN", "starting_structure": "a calculated one from the Open Quantum Materials Database"}, "values": {"filled_shells": {"Cr 3d": {"electrons_per_atom": 4.8, "centre_eV": -2.83, "lower_mark_eV": -6.4, "upper_mark_eV": -0.9}, "Mn 3d": {"electrons_per_atom": 5.5, "centre_eV": -3.29, "lower_mark_eV": -6.0, "upper_mark_eV": -1.2}, "Ga 4s": {"electrons_per_atom": 1.1, "centre_eV": -6.93, "lower_mark_eV": -10.3, "upper_mark_eV": -2.8}, "Ga 4p": {"electrons_per_atom": 2.3, "centre_eV": -3.82, "lower_mark_eV": -8.4, "upper_mark_eV": -0.9}, "N 2p": {"electrons_per_atom": 4.2, "centre_eV": -5.89, "lower_mark_eV": -7.6, "upper_mark_eV": -2.6}}, "states_at_the_fermi_level_per_eV_per_atom": 0.25, "mean_states_per_eV_per_atom_in_ranges_from_the_fermi_level": {"−1.5 to 0 eV": 0.45, "−0.3 to 0 eV": 0.28, "0 to 0.3 eV": 0.26, "0 to 1.5 eV": 0.52}, "shares_at_the_fermi_level_percent": {"Cr 3d": 54, "Ga 4p": 19, "Mn 3d": 14, "N 2p": 6, "Ga 4s": 3, "the rest": 5}, "states_at_the_fermi_level_per_eV_per_atom_of_its_element": {"Cr 3d": 0.39, "Mn 3d": 0.21, "Ga 4s": 0.026, "Ga 4p": 0.19, "N 2p": 0.054}}, "ground_state": {"method": "r²SCAN", "program": "our DFT code", "energy_above_hull_meV_per_atom": 50, "magnetic_order": "antiferromagnetic"}, "notes_on_the_results": {"notes": ["Within 1.5 eV of the Fermi level the density of states, per eV and atom and averaged over about 0.1 eV, is highest (0.98) at the upper end of that range. Within 1.5 eV of the Fermi level it is lowest (0.19) at −1.00 eV."]}, "run_times": {"this_property": ["Our DFT code, r²SCAN single point with density of states (24 atoms, 192 k-points, 1,125-point k-mesh for the density of states, spin-polarised): 16 min on 16 vCPUs (Intel Xeon)."]}}